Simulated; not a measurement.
{"formula": "Sc4FeSb", "space_group": "C2/c", "property": "electric field gradients and quadrupole couplings", "method": {"name": "r²SCAN", "program": "dft", "known_error": "In our tests on 74 crystals, none a known magnet or with a U, 83 quadrupole couplings lay typically 10% from the measured ones, but small ones can be far off, and in four salts with nearly degenerate d orbitals Fe's Mössbauer splittings were mostly 1.6 to 3 times too large."}, "notes": ["The gradients are for atoms at rest. Vzz is the tensor's principal value of largest size. A coupling is the size of eQVzz/h, for the isotope's tabulated quadrupole moment Q (Stone, IAEA, INDC(NDS)-0833, 2021). A site's number counts its element's sites in the structure's order.", "Spin–orbit coupling is left out, which can move the gradients at and beside Sb. In our tests it moved some heavy elements' by next to nothing, and Bi's in Bi₂Se₃ by over half.", "The gradients are those of the magnetic state, whose order, uneven filling of the orbitals or slight distortion can give a site a gradient or an asymmetry that the structure's symmetry forbids. Where it makes a site's atoms differ, the largest is given. An NQR line leaves out the hyperfine field of that order, which would split it.", "The remaining notes are on the crystal's structure and ground state.", "r²SCAN puts the magnetic metals Cr, Fe and Co too low in energy beside many of their compounds, so one that has been made can seem unstable, most of all where that element is among its competing phases.", "r²SCAN can give a metal moments that are too large, or that the real one lacks, and can choose the wrong order."], "caution": "Some of these results are doubtful; see the notes after them.", "values": {"sites": {"Sc1": {"Vzz_1e21_V_per_m2": -2.19, "asymmetry": 0.98, "isotope": "45Sc", "quadrupole_coupling_size_MHz": 11.6, "highest_NQR_line_MHz": 2.24}, "Sc2": {"Vzz_1e21_V_per_m2": -1.37, "asymmetry": 0.83, "isotope": "45Sc", "quadrupole_coupling_size_MHz": 7.27, "highest_NQR_line_MHz": 1.44}, "Fe": {"Vzz_1e21_V_per_m2": -2.74, "asymmetry": 0.32}, "Sb": {"Vzz_1e21_V_per_m2": 11.0, "asymmetry": 0.3, "Vzz_axis": "at 66° to its shortest bond (to Sc)", "isotope": "121Sb", "quadrupole_coupling_size_MHz": 144, "highest_NQR_line_MHz": 42.5}}}, "structure": {"cell": {"a": 8.254, "b": 12.534, "c": 5.522, "beta": 112.66}, "sites": [["Sc", "8f", 0.1082, 0.1699, 0.0658], ["Sc", "8f", 0.2201, 0.4267, 0.3508], ["Fe", "4e", 0, -0.0001, 0.25], ["Sb", "4e", 0, 0.627, 0.25]], "relaxed_in": "r²SCAN", "starting_structure": "a calculated one from the Alexandria database"}, "ground_state": {"method": "r²SCAN", "program": "dft", "energy_above_hull_meV_per_atom": 80, "magnetic_order": "ferrimagnetic"}, "notes_on_the_results": {"notes": ["By Löwdin's projections, Sb's p orbital along the axis of Vzz holds 1.36 electrons, and the two across it 1.39 each on average. These counts move charge from anions to cations, so they compare only between sites with like neighbours, and to about 0.03 electron. In our tests an imbalance of under 0.2 electron followed the gradient poorly.", "At Sc1, Sc2 and Fe, a coarser mesh of k-points may change the gradient by up to a quarter, or by 0.04 × 10²¹ V/m² where it is small.", "Where the asymmetry is near 1, Vzz's sign and axis say little."]}, "run_times": {"this_property": ["r²SCAN single point with electric field gradients, 2 runs (12 atoms, spin-polarised): 78 s (320 k-points) and 2.2 min (768 k-points) on 16 vCPUs (AMD EPYC).", "r²SCAN single point (12 atoms, 320 k-points, spin-polarised): 87 s on 16 vCPUs (AMD EPYC).", "Together these used 79 vCPU-minutes."]}}